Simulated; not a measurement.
{"formula": "BN", "space_group": "P6_3mc", "property": "Raman spectrum", "method": {"name": "harmonic modes at Γ, from force constants, Born charges and Raman tensors by perturbation theory in r²SCAN, with Placzek's formula for a powder's areas at 532 nm and 300 K, off resonance", "program": "The DFT code, with our own scripts for the modes, their symmetries and their areas", "known_error": "In our tests on 40 insulators, half of 110 measured Raman lines were met within 1.4%, and nine in ten within 7%; the line of largest area was the one that is measured strongest in 8 of 10 crystals (whose spectra we took from memory), and no efficiency was set against a measured one."}, "notes": ["Strongest means of largest area. Widths aren't calculated, and a narrow line may stand taller.", "Only a few kinds of bond are examined in naming a mode's motion, so it may also stretch others.", "The remaining notes are on the crystal's structure and ground state.", "The gap in r²SCAN is typically 20 to 30% too narrow, by our tests."], "caution": "Some of these results are doubtful; see the notes after them.", "structure": {"cell": {"a": 2.544, "c": 4.208}, "sites": [["B", "2b", "1/3", "2/3", 0], ["N", "2b", "1/3", "2/3", 0.3746]], "relaxed_in": "r²SCAN", "starting_structure": "a calculated one from the Materials Project"}, "values": {"lines_allowed_by_symmetry": 4, "strongest_line_cm-1": 1023, "strongest_line_percent_of_area": 46, "strongest_line_efficiency_1e-9_per_cm_per_sr": 29, "total_efficiency_1e-9_per_cm_per_sr": 64, "lines": [{"frequency_cm-1": 487, "symmetry": "E2", "area_percent_of_strongest": "<1", "kinetic_energy_and_motion": "N 60%, B 40%"}, {"frequency_cm-1": 951, "symmetry": "E2", "area_percent_of_strongest": 76, "kinetic_energy_and_motion": "B 60%, N 40%; stretches B–N"}, {"frequency_cm-1": 1023, "symmetry": "A1", "area_percent_of_strongest": 100, "kinetic_energy_and_motion": "B 56%, N 44%; stretches B–N"}, {"frequency_cm-1": 1057, "symmetry": "E1", "area_percent_of_strongest": 41, "kinetic_energy_and_motion": "B 56%, N 44%; stretches B–N"}], "optical_modes_by_where_symmetry_allows_them": {"Raman": "2E2", "Raman and infrared": "A1 + E1", "neither Raman nor infrared": "2B1"}, "mean_electronic_permittivity": 4.46}, "measured": ["Measured on BN (F-43m): electronic permittivity 4.5.", "Measured on BN (zincblende, F-43m): electronic permittivity 4.5.", "Measured on BN (phase not stated): electronic permittivity 4.5 (optical dielectric constant)."], "ground_state": {"method": "r²SCAN", "program": "dft", "energy_above_hull_meV_per_atom": 78, "magnetic_order": "none"}, "notes_on_the_results": {"notes": ["The line at 951 cm⁻¹ is 76% as strong as the strongest, so the calculation's error could make them change places.", "In the vibration at 1023 cm⁻¹, with the largest move of an atom taken as 0.1 Å, the first-order changes of length include −0.06 to +0.18 Å for B–N (1.56 to 1.58 Å long).", "Polar modes are given at their transverse frequencies, with only the Raman area that is scattered within about 15 cm⁻¹ of those. Their longitudinal and oblique waves scatter at other frequencies, up to 1300 cm⁻¹, and are left out of the lines, the total and the shares.", "A separate calculation of its harmonic spectrum, by frozen waves, found no imaginary mode at its own wavevectors.", "The remaining notes are on the crystal's structure and ground state.", "The crystal lies 78 meV per atom above another structure of this formula, a measured one (COD 9008997) in space group P6_3/mmc, whose strongest bonds, judged by their lengths, form layers."]}, "run_times": {"this_property": ["r²SCAN DFPT Γ-point phonons, permittivity and Born charges with their ground state (4 atoms, 486 k-points, further k-points of its own for the field's response): 9 s on 4 vCPUs (AMD EPYC).", "r²SCAN DFPT Raman tensors and χ⁽²⁾ with their ground state (4 atoms, 144 k-points, 600-point k-mesh for the density and further k-points of its own for the field's response): 8 s on 16 vCPUs (AMD EPYC).", "Together these used 2.7 vCPU-minutes."]}}